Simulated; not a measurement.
{"formula": "Ta5Nb5Rh2", "space_group": "C2/m", "property": "optical response and colour of a metal", "method": {"name": "r²SCAN", "program": "dft", "known_error": "In our tests on 21 metals, its reflectance near 633 nm missed the measured one by 4 percentage points in the median, but by 19 to 28 in copper, TiN and AuAl₂, and in an earlier test by 38 in VN."}, "notes": ["The spectrum is that of independent particles, without local fields or spin–orbit coupling. The free electrons' damping isn't calculated, but taken as 0.1 eV. The transitions between bands are smeared by 0.1 eV, and their lifetimes, which would smooth peaks and dips, are left out.", "A reflectance is a flat surface's at normal incidence, and the colour is that of its mirror reflection in daylight. They and ε are means over polarisations. The film is free-standing and has that mean ε, and the sunlight is AM1.5G. The sphere is far smaller than the wavelength, and a value for a range is a mean over photon energy.", "The lowest plasmon is taken as the first energy at which ε₁ rises through zero with an ε₂ under 2, or under 5 if that zero is sharp. The strongest peak of energy loss can lie far higher. Over 8 eV ε₁ often grazes zero, so the plasmon can be many eV wide, and another zero could have counted. Its energy hasn't been tested against measurement."], "structure": {"cell": {"a": 13.804, "b": 4.6, "c": 7.984, "beta": 125.34}, "sites": [["Ta", "2a", 0, 0, 0], ["Ta", "4i", 0.0858, 0, 0.4205], ["Ta", "4i", 0.1661, 0, 0.8376], ["Nb", "2d", 0, 0.5, 0.5], ["Nb", "4i", 0.2497, 0, 0.2574], ["Nb", "4i", 0.4177, 0, 0.0873], ["Rh", "4i", 0.3337, 0, 0.6689]], "relaxed_in": "r²SCAN", "starting_structure": "a calculated one from the Alexandria database"}, "values": {"unscreened_plasma_energy_of_free_electrons_eV": 3.77, "least_unscreened_plasma_energy_over_polarisations_eV": 3.56, "polarisation_of_plasmon_and_onset": "in the direction in which the crystal conducts best", "lowest_plasmon_eV": 21.83, "interband_onset_eV": null, "reflectance_percent": {"450 nm": 57, "550 nm": 63, "633 nm": 67, "650 nm": 68}, "permittivity_at_633_nm": {"ε1": -11, "ε2": 27}, "interband_ε2": {"0.5 eV": 136, "0.75 eV": 97, "1 eV": 74, "1.25 eV": 53, "1.5 eV": 43, "2 eV": 26, "3 eV": 16, "5 eV": 16}, "plasmonic_quality_−ε1/ε2_at_633_nm": 0.43, "colour_CIELAB": {"L*": 84, "a*": 0, "b*": 5, "C*": 5}, "sunlight_absorbed_by_an_opaque_piece_percent": 32, "daylight_through_a_10_nm_film_percent": 17, "width_of_hyperbolic_range_eV": 0.0, "absorption_of_a_small_sphere_in_water_um2_per_um3": {"400 to 700 nm": 13, "700 to 1350 nm": 2.8}, "mean_interband_ε2_from_800_to_2500_nm": 76}, "ground_state": {"method": "r²SCAN", "program": "dft", "energy_above_hull_meV_per_atom": 50, "magnetic_order": "none"}, "notes_on_the_results": {"notes": ["The free electrons' plasma energy is 3.77 eV (4.0 nearly perpendicular to the ab plane, 3.7 at 3° from a and 3.6 along b). The plasmon is given for light polarised in the direction in which the crystal conducts best. With the transitions between bands, the lowest plasmon lies at 21.83 eV, where that polarisation's ε₁ rises through zero and ε₂, with the free electrons' part, is 0.55.", "For light polarised in the direction in which the crystal conducts best, the ε₂ of the transitions between bands is already over 1 at 0.3 eV, the lowest energy that is looked at, so no onset is given. A clear window, in which it stays under 1 just above the plasmon, is looked for only where the plasmon lies under 5 eV.", "At 633 nm, depending on the polarisation, the reflectance runs from 66 to 69%, a contrast of 3 points.", "The absorption of a small sphere of it in water has no strong, clear peak between 0.5 and 5 eV, but rises to 34 μm² per μm³ by 5 eV. The sphere's plasmon needs ε₁ near −3.5 and a small ε₂."]}, "run_times": {"this_property": ["r²SCAN single point with independent-particle optics (12 atoms, 288 k-points, 144-point k-mesh for the optics, 205 bands, k·p interpolation between the k-points): 60 s on 16 vCPUs (AMD EPYC)."]}}